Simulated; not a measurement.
{"formula": "BaLa2CuS4", "space_group": "Cmcm", "property": "optical response and colour of a metal", "method": {"name": "r²SCAN+rVV10", "program": "dft", "known_error": "In our tests on 21 metals, its reflectance near 633 nm missed the measured one by 4 percentage points in the median, but by 19 to 28 in copper, TiN and AuAl₂, and in an earlier test by 38 in VN."}, "notes": ["The spectrum is that of independent particles, without local fields or spin–orbit coupling. The free electrons' damping isn't calculated, but taken as 0.1 eV. The transitions between bands are smeared by 0.1 eV, and their lifetimes, which would smooth peaks and dips, are left out.", "A reflectance is a flat surface's at normal incidence, and the colour is that of its mirror reflection in daylight. They and ε are means over polarisations. The film is free-standing and has that mean ε, and the sunlight is AM1.5G. The sphere is far smaller than the wavelength, and a value for a range is a mean over photon energy.", "r²SCAN+rVV10 misplaces the f levels of La, so the transitions from or to them are unreliable.", "The lowest plasmon is taken as the first energy at which ε₁ rises through zero with an ε₂ under 2, or under 5 if that zero is sharp. The strongest peak of energy loss can lie far higher."], "values": {"unscreened_plasma_energy_of_free_electrons_eV": 2.11, "least_unscreened_plasma_energy_over_polarisations_eV": 1.11, "polarisation_of_plasmon_and_onset": "along a", "lowest_plasmon_eV": 1.26, "interband_onset_eV": null, "width_of_clear_window_above_plasmon_eV": 0.65, "reflectance_percent": {"450 nm": 24, "550 nm": 19, "633 nm": 16, "650 nm": 16}, "permittivity_at_633_nm": {"ε1": 5.2, "ε2": 1.1}, "interband_ε2": {"0.5 eV": 1.7, "0.75 eV": 9.2, "1 eV": 7.1, "1.25 eV": 4.9, "1.5 eV": 1.3, "2 eV": 1.1, "3 eV": 3.8, "5 eV": 5.1}, "colour_CIELAB": {"L*": 50, "a*": 0, "b*": -10, "C*": 10}, "sunlight_absorbed_by_an_opaque_piece_percent": 74, "daylight_through_a_10_nm_film_percent": 83, "width_of_hyperbolic_range_eV": 0.55, "absorption_of_a_small_sphere_in_water_um2_per_um3": {"400 to 700 nm": 3.7, "700 to 1350 nm": 12}, "mean_interband_ε2_from_800_to_2500_nm": 5.2}, "structure": {"cell": {"a": 4.104, "b": 13.8, "c": 14.123}, "sites": [["Ba", "4c", 0, 0.1081, 0.25], ["La", "8f", 0, 0.3685, 0.0575], ["Cu", "4c", 0, 0.839, 0.25], ["S", "4a", 0, 0, 0], ["S", "4c", 0, 0.4307, 0.25], ["S", "8f", 0, 0.2697, 0.6233]], "relaxed_in": "r²SCAN+rVV10", "starting_structure": "a calculated one from the Alexandria database"}, "ground_state": {"method": "r²SCAN+rVV10", "program": "dft", "energy_above_hull_meV_per_atom": 116, "magnetic_order": "none"}, "notes_on_the_results": {"notes": ["The free electrons' plasma energy is 2.11 eV (3.3 along a, 1.2 along b and 1.1 along c). The plasmon is given for light polarised along a, where the crystal conducts best. With the transitions between bands, the lowest plasmon lies at 1.26 eV, where that polarisation's ε₁ rises through zero and ε₂, with the free electrons' part, is 1.1. By axis, the lowest plasmons are: 1.26 eV along a, 1.49 eV (a zero at 0.33 eV is too damped) along b and none under 8 eV (a zero at 0.32 eV is too damped) along c.", "Up to 8 eV, the mean ε₂ of the transitions between bands has local peaks of 8.8 at 0.8 eV, 5.9 at 3.4 eV and 7.5 at 7.0 eV. For light polarised along a, the ε₂ of the transitions between bands is already over 1 at 0.3 eV, the lowest energy that is looked at, so no onset is given. But it falls under 1 higher up. Counting only energies below 5 eV, it stays there longest from 0.82 eV, and that stretch ends at 1.90 eV. It stays under 1 from the plasmon up to 1.90 eV, which is a clear window of 0.65 eV.", "At 633 nm, depending on the polarisation, it reflects 17% along a, 14% along b and 18% along c, a contrast of 4 points.", "Between 0.5 and 5 eV, a small sphere of it in water absorbs with its most prominent peak at 1.04 eV, where its cross-section for each volume is 27 μm² per μm³ and ε is −3.2 + 1.6i for the polarisation that absorbs most. The sphere's plasmon needs ε₁ near −3.5 and a small ε₂.", "From 0.37 eV to 0.92 eV the crystal is hyperbolic: ε₁ is negative for one polarisation and positive for another, and in both larger in size than ε₂. The loss matters least at 0.66 eV, where ε is −17 + 5.1i along a, 21 + 17i along b and 8.7 + 2.5i along c. Its lower end is set by the positive ε₁, and just beyond it ε is 2.9 + 4.0i along b. Its upper end is set by the positive ε₁, and just beyond it ε is 10 + 11i along c."]}, "run_times": {"this_property": ["r²SCAN+rVV10 single point with independent-particle optics (16 atoms, 225 k-points, 246 bands, k·p interpolation between the k-points): 64 s on 16 vCPUs (AMD EPYC)."]}}